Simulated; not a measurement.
{"formula": "AgCN4H4", "space_group": "P-1", "property": "effective masses", "method": {"name": "r²SCAN+rVV10 without spin–orbit coupling or phonons, as the bare bands' conductivity masses, averaged over each edge's carriers at 300 K", "program": "The DFT code and BoltzTraP2 26.3.1", "known_error": "In our tests against HSE06 with spin–orbit coupling, r²SCAN's mean masses were 8% off for the electrons of 12 semiconductors and 13% off for the holes of nine, which were mostly too light."}, "notes": ["A carrier's mass is the harmonic mean over directions.", "The distance to the next band is the least at one k-point, among the states within 0.1 eV of the edge.", "Coordinates of k are in the reciprocal axes of the conventional cell.", "The remaining notes are on the crystal's structure and ground state.", "r²SCAN makes azides too stable beside N₂. So an azide can seem stable though the real one would release energy by giving off N₂.", "The gap in r²SCAN+rVV10 is typically 20 to 30% too narrow, by our tests."], "caution": "The crystal's structure or ground state is in some doubt; see the notes after the results.", "values": {"electron_mass_mₑ": 1.5, "electron_masses_by_direction_mₑ": {"at 12° from the normal to the bc plane": 0.77, "at 12° from b": 1.7, "at 17° from the normal to the ab plane": 7.7}, "electron_density_of_states_mass_mₑ": 2.0, "effective_density_of_conduction_states_at_300_K_per_cm3": 7e+19, "conduction_bottom_at": "zone-boundary point k = (0, 0.5, 0)", "distance_to_the_next_conduction_band_eV": 0.56, "hole_mass_mₑ": 1.4, "hole_masses_by_direction_mₑ": {"at 19° from the normal to the bc plane": 0.72, "at 13° from [111]": 1.4, "at 21° from [01−1]": 10}, "hole_density_of_states_mass_mₑ": 2.7, "effective_density_of_valence_states_at_300_K_per_cm3": 1.1e+20, "valence_top_at": "zone-boundary point k = (0.5, 0.5, 0.5)", "distance_to_the_next_valence_band_eV": 0.33}, "structure": {"cell": {"a": 5.626, "b": 5.937, "c": 6.31, "alpha": 67.57, "beta": 73.72, "gamma": 86.89}, "sites": [["Ag", "2i", 0.0712, 0.0669, 0.2413], ["C", "2i", 0.3853, 0.5728, -0.0003], ["N", "2i", 0.1774, 0.4392, 0.2069], ["N", "2i", 0.2057, 0.1759, 0.7732], ["N", "2i", 0.3639, 0.788, 0.4105], ["N", "2i", 0.4222, 0.1913, 0.679], ["H", "2i", 0.0248, 0.5406, 0.2036], ["H", "2i", 0.2163, 0.4263, 0.3593], ["H", "2i", 0.3322, 0.6063, 0.8366], ["H", "2i", 0.4268, 0.7516, -0.0008]], "relaxed_in": "r²SCAN+rVV10", "starting_structure": "a measured one from the Crystallography Open Database"}, "ground_state": {"method": "r²SCAN+rVV10", "program": "dft", "energy_above_hull_meV_per_atom": 302, "magnetic_order": "none"}, "notes_on_the_results": {"notes": ["The remaining notes are on the crystal's structure and ground state.", "Its volume ends 10% smaller than in the measured structure from which it began."]}, "run_times": {"this_property": ["r²SCAN+rVV10 single point with band energies, 5 runs (20 atoms, 48 k-points): from 9 s (bands at 268 k-points) to 15 s (bands at 311 k-points) on 16 vCPUs (AMD EPYC), summing to 57 s.", "r²SCAN+rVV10 single point with band energies (20 atoms, 48 k-points, bands at 1 k-point): 7 s on 4 vCPUs (AMD EPYC).", "BoltzTraP2, band interpolation and Boltzmann transport (20 atoms, 3 bands, 687 irreducible k-points): 11 s on 4 vCPUs (Intel Xeon).", "Together these used 16 vCPU-minutes."]}}